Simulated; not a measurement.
{"formula": "SrAu3Ge", "space_group": "P4/nmm", "property": "a calculation that gave no result", "of": {"calculation": "a search for hops in a learned potential", "settings": {"ion": "Au", "by": "vacancy"}}, "method": {"name": "a search for hops in a learned potential, for the crystal as relaxed in r²SCAN", "program": "UPET 0.3.1, and the DFT code"}, "structure": {"origin_choice": 2, "cell": {"a": 6.306, "c": 5.568}, "sites": [["Sr", "2a", 0.75, 0.25, 0], ["Au", "2c", 0.25, 0.25, 0.1756], ["Au", "4e", 0, 0, 0.5], ["Ge", "2c", 0.25, 0.25, 0.7309]], "relaxed_in": "r²SCAN", "starting_structure": "a measured one from the Crystallography Open Database"}, "ground_state": {"method": "r²SCAN", "program": "dft", "energy_above_hull_meV_per_atom": 0, "magnetic_order": "none"}, "notes_on_the_results": {"notes": ["No barrier is given for Au by vacancies, since the lowest path that was found between Au's own sites needs a hop of 3.15 Å, while Ge's lie 2.48 Å from them, so that a cycle of jumps through those, which isn't tried, may be lower. So DFT had no sound path to calculate. The search ran in the learned potential PET-MAD, in a supercell of 80 atoms that repeats every 12.6 Å, with the crystal's lattice held. The vacancy and its saddles were then relaxed again in a cell of 320 atoms (17.8 Å), whose energies are given. The vacancy is lowest at Au1. It is 0.03 eV higher at Au2. Energies are counted from the vacancy's lowest form. The vacancy's lowest hops are one from Au2 to Au2, of 3.15 Å along a, with its saddle at 0.55 eV; one from Au1 to Au2, of 2.87 Å, at 0.58 eV; one from Au2 to Au2, of 4.46 Å along ⟨110⟩, at 1.56 eV; one from Au1 to Au2, of 4.37 Å, at 1.79 eV; one from Au1 to Au1, of 4.87 Å, at 1.90 eV. Of 9 candidate hops, 7 were followed to a saddle. As the potential relaxes them, without DFT, the hops that it followed to a saddle cross the crystal in the ab plane at 0.55 eV, which fails a check and may be far off. That figure doesn't count as a value. Every barrier, place, length and energy here, but the perfect crystal's, comes from structures that the learned potential relaxed and DFT didn't. Within one search, any second potential only recalculates the energies, with no atom moved, and its figures aren't given here."]}, "run_times": {"this_calculation": ["The learned potential PET-MAD, relaxations and nudged elastic bands for a vacancy's hops, then single points of the smaller cell in PET-OMat (79 atoms, at least 7 paths, minima and saddles relaxed again with 319 atoms): 16 min on 16 vCPUs (AMD EPYC)."]}}